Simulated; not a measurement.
{"series": "Binding of SO₄²⁻, to give Pt(II) with n × sulfate, at a net charge of +2 − 2n", "what_changes": "the number of ligands, n", "about": "These values are gathered from the members' own records, and the series may have further members that aren't given here. A pair of members is compared in the methods that have both. The methods disagree on it if two put it in opposite orders, each by more than any stated margin, and it's otherwise too close to tell if one is within that margin. Signs are counted likewise. A percentage is null where the mean size is within the margin. Agreement between methods doesn't show that they're right.", "quantities": [{"quantity": "log₁₀ K of binding, with 12 outer waters", "methods_and_checks": ["Single points in def2-TZVPD and SMD water, with any CCSD(T) in a local approximation (DLPNO) and near its basis limit, on B3LYP-D4's structures and vibrations of the lowest forms that a learned potential proposed, at 25 °C. Any CCSD(T) has ωB97M-V's outer waters. All methods share their arrangements, which scatter by about 6 kJ/mol a solute, so small differences between members may be chance. Against 553 binding constants that were measured, or follow from measured constants, ωB97M-V's values with 12 outer waters were 2.5 powers of ten off on average (50% of their mean size), with a mean error of +1.8. The other methods' average misses were: PBE0-D3(BJ) 3.3, r²SCAN-D4 2.9, CCSD(T) 2.5 (on 131). Between like-charged cases that differ only in the ion or the ligand, the 2741 changes were off by 67% of their measured mean size, and 92% of the 1754 of a power of ten or more had the right sign. Within one oxidation state, the 2708 changes were off by 67% of their measured mean size, and 92% of the 1736 of a power of ten or more had the right sign. The check of ωB97M-V, whose marks were 2 powers of ten, 50% and 85%, was missed."], "members": [{"member": "n = 1", "note": "[Pt(H₂O)₄]²⁺ + SO₄²⁻ ⇌ [Pt(SO₄)(H₂O)₃] + H₂O.", "ωB97M-V": 3.8, "PBE0-D3(BJ)": 5.1, "r²SCAN-D4": 4.4, "CCSD(T)": 5.9}, {"member": "n = 2", "note": "[Pt(SO₄)(H₂O)₃] + SO₄²⁻ ⇌ [Pt(SO₄)₂(H₂O)₂]²⁻ + H₂O.", "ωB97M-V": 1.7, "PBE0-D3(BJ)": 2.6, "r²SCAN-D4": 2.2, "CCSD(T)": 2.6}], "agreement": {"margin": 0.5, "all methods": {"on_each_member's_sign": {"agree": 2, "disagree": 0}, "on_each_pair's_order": {"agree": 1, "disagree": 0}}, "PBE0-D3(BJ) against ωB97M-V": {"on_each_member's_sign": {"agree": 2, "disagree": 0}, "on_each_pair's_order": {"agree": 1, "disagree": 0}, "mean_difference": 1.1, "mean_absolute_difference_as_percent_of_the_mean_size": 40.0, "mean_absolute_difference_in_changes_between_members_as_percent_of_their_mean_size": 19.0}, "r²SCAN-D4 against ωB97M-V": {"on_each_member's_sign": {"agree": 2, "disagree": 0}, "on_each_pair's_order": {"agree": 1, "disagree": 0}, "mean_difference": 0.55, "mean_absolute_difference_as_percent_of_the_mean_size": 20.0, "mean_absolute_difference_in_changes_between_members_as_percent_of_their_mean_size": 4.8}, "CCSD(T) against ωB97M-V": {"on_each_member's_sign": {"agree": 2, "disagree": 0}, "on_each_pair's_order": {"agree": 1, "disagree": 0}, "mean_difference": 1.5, "mean_absolute_difference_as_percent_of_the_mean_size": 54.5, "mean_absolute_difference_in_changes_between_members_as_percent_of_their_mean_size": 57.1}}}, {"quantity": "log₁₀ K of binding, with no outer waters", "methods_and_checks": ["Single points in def2-TZVPD and SMD water, with any CCSD(T) in a local approximation (DLPNO) and near its basis limit, on B3LYP-D4's structures and vibrations of the lowest forms that a learned potential proposed, at 25 °C. Each species' form was chosen by ωB97M-V, allowing for outer waters, and so needn't be its lowest without them, or in another method. Against 553 binding constants that were measured, or follow from measured constants, ωB97M-V's values with no outer waters were 9.3 powers of ten off on average (185% of their mean size), with a mean error of +9.3. The other methods' average misses were: PBE0-D3(BJ) 10.0, r²SCAN-D4 10.1, LC-ωPBE-D3(BJ) 10.4, CCSD(T) 9.1 (on 188). Between like-charged cases that differ only in the ion or the ligand, the 2741 changes were off by 121% of their measured mean size, and 93% of the 1754 of a power of ten or more had the right sign. Within one oxidation state, the 2708 changes were off by 120% of their measured mean size, and 93% of the 1736 of a power of ten or more had the right sign. The check of ωB97M-V, whose marks were 2 powers of ten, 50% and 85%, was missed."], "members": [{"member": "n = 1", "note": "[Pt(H₂O)₄]²⁺ + SO₄²⁻ ⇌ [Pt(SO₄)(H₂O)₃] + H₂O.", "ωB97M-V": 15.4, "PBE0-D3(BJ)": 16.9, "r²SCAN-D4": 18.2, "LC-ωPBE-D3(BJ)": 15.5, "CCSD(T)": 17.6}, {"member": "n = 2", "note": "[Pt(SO₄)(H₂O)₃] + SO₄²⁻ ⇌ [Pt(SO₄)₂(H₂O)₂]²⁻ + H₂O.", "ωB97M-V": 10.4, "PBE0-D3(BJ)": 11.4, "r²SCAN-D4": 12.5, "LC-ωPBE-D3(BJ)": 10.5, "CCSD(T)": 11.3}], "agreement": {"margin": 0.5, "all methods": {"on_each_member's_sign": {"agree": 2, "disagree": 0}, "on_each_pair's_order": {"agree": 1, "disagree": 0}}, "PBE0-D3(BJ) against ωB97M-V": {"on_each_member's_sign": {"agree": 2, "disagree": 0}, "on_each_pair's_order": {"agree": 1, "disagree": 0}, "mean_difference": 1.25, "mean_absolute_difference_as_percent_of_the_mean_size": 9.7, "mean_absolute_difference_in_changes_between_members_as_percent_of_their_mean_size": 10.0}, "r²SCAN-D4 against ωB97M-V": {"on_each_member's_sign": {"agree": 2, "disagree": 0}, "on_each_pair's_order": {"agree": 1, "disagree": 0}, "mean_difference": 2.45, "mean_absolute_difference_as_percent_of_the_mean_size": 19.0, "mean_absolute_difference_in_changes_between_members_as_percent_of_their_mean_size": 14.0}, "LC-ωPBE-D3(BJ) against ωB97M-V": {"on_each_member's_sign": {"agree": 2, "disagree": 0}, "on_each_pair's_order": {"agree": 1, "disagree": 0}, "mean_difference": 0.1, "mean_absolute_difference_as_percent_of_the_mean_size": 0.8, "mean_absolute_difference_in_changes_between_members_as_percent_of_their_mean_size": 0.0}, "CCSD(T) against ωB97M-V": {"on_each_member's_sign": {"agree": 2, "disagree": 0}, "on_each_pair's_order": {"agree": 1, "disagree": 0}, "mean_difference": 1.55, "mean_absolute_difference_as_percent_of_the_mean_size": 12.0, "mean_absolute_difference_in_changes_between_members_as_percent_of_their_mean_size": 26.0}}}, {"quantity": "the product's shortest bond from the centre to that ligand, in Å", "methods_and_checks": ["B3LYP-D4 in C-PCM water, with no outer waters. Each species' form was chosen by ωB97M-V, allowing for outer waters, and so needn't be its lowest without them, or in another method."], "members": [{"member": "n = 1", "note": "In [Pt(SO₄)(H₂O)₃].", "B3LYP-D4": 2.007}, {"member": "n = 2", "note": "In [Pt(SO₄)₂(H₂O)₂]²⁻.", "B3LYP-D4": 2.023}]}]}